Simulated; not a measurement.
{"formula": "AgV3O8", "space_group": "C2/m", "property": "Bader charges", "method": {"name": "r²SCAN, with Bader's analysis of the density", "program": "our DFT code", "known_error": "In our tests on over 100 crystals, our DFT code's and VASP's mean charges of an element differed by 0.01 e in the median, and by about 0.3 e at most, in perchlorates, where our DFT code's match a calculation with all the electrons."}, "notes": ["Sites are numbered by element in the order of the structure's list, and are given only where an element's atoms differ by 0.05 e or more.", "A Bader charge is not an oxidation state: in a salt it's usually smaller, and in an alloy it also counts how the atoms share the space.", "Our own script averages the atoms' charges, and gives any maximum of the density on a bond between two like atoms of a non-metal or metalloid to those atoms.", "The remaining notes are on the crystal's structure and ground state.", "r²SCAN puts Cu's and Ag's filled d levels too high, so such a compound's gap is typically 0.8 to 1.5 eV too narrow, and can close."], "caution": "The crystal's structure or ground state is in some doubt; see the notes after the results.", "structure": {"cell": {"a": 8.609, "b": 5.506, "c": 7.072, "beta": 94.82}, "sites": [["Ag", "2a", 0, 0, 0], ["V", "2c", 0, 0, 0.5], ["V", "4i", 0.3432, 0, 0.2831], ["O", "4i", 0.2067, 0, 0.4472], ["O", "4i", 0.2518, 0, 0.0724], ["O", "8j", 0.0419, 0.2363, 0.6879]], "relaxed_in": "r²SCAN", "starting_structure": "a calculated one from the Open Quantum Materials Database"}, "values": {"mean_charges_e": {"Ag": 0.87, "V": 2.32, "O": -0.98}, "charges_of_unlike_sites_e": {"V1": 2.42, "V2": 2.27, "O1": -0.98, "O2": -0.86, "O3": -1.03}, "mean_basin_volumes_Å3": {"Ag": 19.6, "V": 7.3, "O": 15.3}}, "ground_state": {"method": "r²SCAN", "program": "our DFT code", "energy_above_hull_meV_per_atom": 70, "magnetic_order": "none"}, "notes_on_the_results": {"notes": ["The remaining notes are on the crystal's structure and ground state.", "The crystal lies 70 meV per atom above another structure of this formula, one from Alexandria in space group P2_1/m."]}, "run_times": {"this_property": ["Our DFT code, r²SCAN single point with Bader charges (12 atoms, 240 k-points): 31 s on 4 vCPUs (Intel Xeon)."]}}